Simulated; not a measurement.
{"material": "amorphous As₇S₇₃Te₂₀", "family": "infrared chalcogenide glasses", "design": {"base": "S", "second": "As", "second_percent": 7, "third": "Te", "third_percent": 20, "fourth": null, "fourth_percent": 0}, "nominal_atomic_percent": {"As": 7.0, "S": 73.0, "Te": 20.0}, "method": "A learned potential (a NEP) made 4 melts of about 100 atoms at 1400 K. The DFT code then cooled them on r²SCAN+rVV10's own forces, from 1200 to 300 K at 14 K/ps under 0.3 GPa, at Γ, with large-core PAW datasets, a cutoff of 300 eV, a smearing of 0.15 eV, steps of 7 fs and a loose convergence of the electrons. It then relaxed the atoms and the volume at 0 K, with its usual datasets. The load was chosen to bring six trial glasses near their measured densities when a learned potential cooled them. So fast a quench leaves more disorder than a real glass has, and the composition may really crystallise or unmix. The DFT code calculated the cells in r²SCAN+rVV10 at Γ, without spin. A cell counts as relaxed if no force is over 0.15 eV/Å. A learned potential proposes how the ions follow a strain or a field, and directions in which it slides are pinned. That can leave one cell's modulus a fifth too high. The moduli are Voigt's averages, an upper bound. Neighbours are counted within 0.4 Å of the sum of their covalent radii but not across four-membered rings, and their means are over the atoms. The mean bond length averages each kind of bond's median. The formation energy is from the elements' crystals, in the same build and at the same cutoff but on their own k-meshes, with no correction. The electrons' responses are plain r²SCAN's. ε∞ and the Born charges are by perturbation theory, on a shifted 2×2×2 mesh. The spectrum is the DFT code's, of independent electrons on a 2×2×2 mesh, with the empty bands raised by HSE06's shift. Tauc's line is fitted where α is 100,000 to 400,000 per cm. The index is at 1550 nm, from that spectrum alone. The index leaves out the defects' absorption, below the Tauc gap or under 0.25 eV in r²SCAN. From that cut up to the foot of the range of Tauc's fit, or to 0.2 eV above the cut if that is higher, ε₂ is capped by a curve of Tauc's form, (1 − cut/E)², which is scaled to meet the spectrum there, so that ε₂ falls to zero with no step. That shape is a choice. The index's standard error holds the cut and the cap still. A nearly gapless cell's index can be a fifth from the others'. In plain r²SCAN the mean gap of the cells is 1.40 eV at Γ, but 1.33 eV on the spectrum's mesh, so a gap at Γ can overstate a cell's band gap.", "check_against_measurements": "None of these values has been checked against measurements.", "density_g_per_cm3": {"mean": 3.063, "standard_error": 0.03, "cells": 4}, "youngs_modulus_gpa": null, "refractive_index": {"mean": 2.43, "standard_error": 0.023, "cells": 4}, "static_dielectric_constant": {"mean": 7.747, "standard_error": 0.437, "cells": 4}, "tauc_gap_ev": {"mean": 1.708, "standard_error": 0.04, "cells": 4}, "mean_coordination": {"mean": 2.08, "standard_error": 0.008, "cells": 4}, "mean_bond_length_angstrom": {"mean": 2.256, "standard_error": 0.004, "cells": 4}, "formation_energy_ev_per_atom": {"mean": 0.065, "standard_error": 0.003, "cells": 4}, "reuss_lower_bound_on_youngs_modulus_gpa": null, "neighbours": {"As": {"As": {"number": 0.071, "median_distance_angstrom": 2.511}, "S": {"number": 2.679, "median_distance_angstrom": 2.292}, "Te": {"number": 0.25, "median_distance_angstrom": 2.643}}, "S": {"As": {"number": 0.257, "median_distance_angstrom": 2.292}, "S": {"number": 1.24, "median_distance_angstrom": 2.057}, "Te": {"number": 0.479, "median_distance_angstrom": 2.432}}, "Te": {"As": {"number": 0.088, "median_distance_angstrom": 2.643}, "S": {"number": 1.75, "median_distance_angstrom": 2.432}, "Te": {"number": 0.3, "median_distance_angstrom": 2.74}}}, "spectrum": {"note": "Near and below the gap it includes the defect states that so fast a quench leaves. There one cell's transition can dominate, and so coarse a mesh can exaggerate it.", "photon_energy_ev": [0.7, 1.2, 1.7, 2.2, 2.7, 3.2, 3.7, 4.2, 4.7], "epsilon_2": [0.0, 0.0, 0.061, 0.94, 3.514, 5.432, 6.573, 6.824, 6.479]}, "each_cells_hse06_gap_between_levels_at_gamma_ev": [1.837, 2.089, 2.041, 1.711], "hse06_shift_of_the_spectrum_ev": 0.57, "each_cells_refractive_index": [2.438, 2.403, 2.387, 2.492], "notes_on_the_results": {"why_null": "Values of youngs_modulus_gpa and reuss_lower_bound_on_youngs_modulus_gpa that aren't known to be sound are left out.", "remarks": ["Cell 3 gave no elastic constants. They came out unstable, which this method's noise can cause.", "HSE06's highest filled and lowest empty levels at Γ may be a defect's.", "HSE06's shift is how much further apart it puts the six levels on each side of the gap, on average, than r²SCAN does.", "Tauc's line is fitted to the cells' mean r²SCAN spectrum of independent electrons, raised by HSE06's shift, where α is 100,000 to 400,000 cm⁻¹.", "The cells that have a spectrum have a mean density of 3.063 g/cm³.", "The index depends on the place and the shape of its cut. With a linear ramp from 0.2 eV below the cut to 0.2 eV above it, in place of the cap, it would be 2.431."]}, "run_times": ["melt and quench on a learned NEP in LAMMPS, and an anneal on PET-MAD-S 1.6, of which only 4 hot melts are used here, 6 runs (98 to 102 atoms): 1,192 to 1,257 s each on 4 vCPUs (AMD EPYC).", "r²SCAN+rVV10 dynamics in the DFT code, for one of a quench's four stages, 16 runs (98 to 102 atoms): 304 to 578 s each on one H100.", "r²SCAN+rVV10 relaxation, 4 runs (98 to 102 atoms): 137 to 242 s each on 8 vCPUs (AMD EPYC).", "r²SCAN optical spectrum and HSE06 levels in the DFT code, 4 runs (98 to 102 atoms): 72 to 332 s each on 16 vCPUs (AMD EPYC, Intel Xeon).", "r²SCAN+rVV10 elastic constants in the DFT code, with the ions' moves proposed by the learned potential PET-MAD-S 1.6, 3 runs (98 to 102 atoms): 181 to 784 s each on 16 vCPUs (AMD EPYC, Intel Xeon).", "r²SCAN response to a field in the DFT code, 4 runs (98 to 102 atoms): 15 to 18 s each on one H100.", "r²SCAN+rVV10 force constants in the DFT code, along moves proposed by the learned potential PET-MAD-S 1.6, 4 runs (98 to 102 atoms): 103 to 215 s each on 16 vCPUs (AMD EPYC, Intel Xeon).", "elastic constants in the DFT code, with no result: 212 s on 16 vCPUs (AMD EPYC)."]}